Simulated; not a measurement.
{"formula": "BaO2", "space_group": "Pnma", "property": "phonon spectrum", "method": {"name": "harmonic phonons by finite displacements in r²SCAN", "program": "The DFT code for the forces and phonopy 4.13 for the interpolation, with our own scripts for the force constants and sums", "known_error": "In our tests of r²SCAN on insulators without moments, the highest optical frequency at Γ, without any longitudinal shift, was typically 1.3% from the measured one (91 crystals) and the entropy at 298 K 1.2% (62), with nine in ten within about 6 and 4%, but one soft polar mode was 30% too low."}, "notes": ["The force constants are from frozen waves at 10 distinct wavevectors, on a superlattice that is at least 13 Å across.", "The LO–TO splitting is from Born charges and ε∞ found by perturbation theory with r²SCAN.", "The sums over the modes are given whether or not the crystal survives to each temperature, and leave out anharmonicity and thermal expansion.", "An instability between the calculated wavevectors could be missed, as could a weak one to a uniform strain.", "The Debye temperature is that of a Debye spectrum with the same mean frequency, and can lie far from the usual one, which rests on the sound waves.", "The dispersion's lines are in the reciprocal axes of the conventional cell, and run from Γ up to the wave that doubles the primitive cell. A point with * is interpolated, which is least sure for the lowest branches, and can make a real mode imaginary. At ζ = 0 the longitudinal modes have their shift for that direction.", "Wavevectors q are in the reciprocal axes of the conventional cell.", "The remaining notes are on the crystal's structure and ground state.", "The gap in r²SCAN is typically 20 to 30% too narrow, by our tests."], "structure": {"cell": {"a": 8.6, "b": 5.367, "c": 4.332}, "sites": [["Ba", "4c", 0.1238, 0.25, 0.1607], ["O", "4c", 0.3124, 0.25, 0.6013], ["O", "4c", 0.4293, 0.25, 0.8481]], "relaxed_in": "r²SCAN", "starting_structure": "a guess, made by putting other elements into another crystal's structure, and relaxing or resizing it with learned potentials"}, "values": {"has_imaginary_modes": false, "highest_frequency_cm-1": 932, "optical_frequencies_at_gamma_cm-1": [64, 81, 83, 88, 90, 103, 114, 119, 124, 135, 138, 143, 149, 160, 170, 180, 188, 194, 198, 202, 215, 233, 250, 265, 268, 271, 272, 296, 317, 929, 929, 930, 931], "frequencies_at_zone_boundary_cm-1": {"q = (1/2, 0, 0)": [48, 48, 50, 50, 78, 78, 81, 81, 116, 116, 117, 117, 143, 143, 152, 152, 180, 180, 186, 186, 194, 194, 215, 215, 266, 266, 267, 267, 272, 272, 334, 334, 929, 929, 930, 930], "q = (0, 1/2, 0)": [60, 60, 62, 62, 73, 73, 82, 82, 120, 120, 142, 142, 146, 146, 158, 158, 177, 177, 181, 181, 194, 194, 206, 206, 241, 241, 254, 254, 322, 322, 326, 326, 928, 928, 930, 930], "q = (1/2, 1/2, 0)": [60, 60, 60, 60, 82, 82, 82, 82, 135, 135, 135, 135, 151, 151, 151, 151, 179, 179, 179, 179, 200, 200, 200, 200, 250, 250, 250, 250, 325, 325, 325, 325, 929, 929, 929, 929], "q = (0, 0, 1/2)": [65, 65, 73, 73, 77, 77, 92, 92, 115, 115, 128, 128, 143, 143, 156, 156, 163, 163, 185, 185, 192, 192, 220, 220, 256, 256, 267, 267, 274, 274, 316, 316, 930, 930, 932, 932], "q = (0, 1/2, 1/2)": [67, 67, 78, 78, 94, 94, 104, 104, 122, 122, 155, 155, 158, 158, 160, 160, 176, 176, 177, 177, 189, 189, 209, 209, 257, 257, 258, 258, 281, 281, 331, 331, 929, 929, 931, 931], "q = (1/2, 0, 1/2)": [72, 72, 73, 73, 73, 73, 92, 92, 120, 120, 125, 125, 144, 144, 162, 162, 162, 162, 192, 192, 197, 197, 209, 209, 267, 267, 274, 274, 275, 275, 298, 298, 930, 930, 932, 932], "q = (1/2, 1/2, 1/2)": [80, 80, 80, 80, 89, 89, 89, 89, 141, 141, 141, 141, 164, 164, 164, 164, 178, 178, 178, 178, 196, 196, 196, 196, 256, 256, 256, 256, 309, 309, 309, 309, 930, 930, 930, 930]}, "dispersion_cm-1": {"(ζ, 0, 0)": {"ζ = 0": [0, 0, 0, 64, 83, 88, 89, 90, 103, 114, 119, 124, 135, 138, 149, 160, 170, 180, 184, 188, 194, 198, 215, 217, 250, 265, 268, 271, 272, 296, 317, 343, 929, 929, 930, 931], "ζ = 1/4*": [24, 28, 40, 64, 70, 82, 83, 103, 105, 110, 120, 122, 140, 142, 147, 158, 173, 180, 184, 190, 192, 197, 215, 216, 254, 265, 267, 271, 272, 285, 324, 341, 929, 929, 930, 930], "ζ = 1/2": [48, 48, 50, 50, 78, 78, 81, 81, 116, 116, 117, 117, 143, 143, 152, 152, 180, 180, 186, 186, 194, 194, 215, 215, 266, 266, 267, 267, 272, 272, 334, 334, 929, 929, 930, 930]}, "(0, ζ, 0)": {"ζ = 0": [0, 0, 0, 64, 81, 83, 88, 90, 103, 114, 119, 124, 135, 143, 149, 160, 170, 180, 188, 194, 198, 202, 215, 216, 233, 250, 265, 271, 272, 296, 317, 373, 929, 929, 930, 931], "ζ = 1/4*": [35, 37, 63, 70, 75, 79, 80, 84, 97, 129, 133, 134, 137, 144, 149, 160, 173, 180, 184, 191, 198, 203, 204, 213, 235, 247, 255, 264, 282, 310, 322, 360, 928, 928, 930, 930], "ζ = 1/2": [60, 60, 62, 62, 73, 73, 82, 82, 120, 120, 142, 142, 146, 146, 158, 158, 177, 177, 181, 181, 194, 194, 206, 206, 241, 241, 254, 254, 322, 322, 326, 326, 928, 928, 930, 930]}, "(0, 0, ζ)": {"ζ = 0": [0, 0, 0, 64, 81, 83, 88, 90, 103, 119, 124, 124, 135, 138, 143, 149, 170, 180, 181, 188, 194, 198, 202, 233, 250, 265, 268, 271, 272, 284, 317, 364, 929, 929, 930, 931], "ζ = 1/4*": [46, 50, 65, 78, 79, 86, 88, 95, 105, 115, 123, 127, 144, 146, 146, 148, 168, 178, 182, 187, 189, 198, 230, 240, 241, 266, 267, 271, 272, 274, 297, 351, 929, 929, 931, 932], "ζ = 1/2": [65, 65, 73, 73, 77, 77, 92, 92, 115, 115, 128, 128, 143, 143, 156, 156, 163, 163, 185, 185, 192, 192, 220, 220, 256, 256, 267, 267, 274, 274, 316, 316, 930, 930, 932, 932]}}, "density_of_states": {"bin_width_cm-1": 50, "percent_of_modes": [1, 19, 17, 23, 8, 14, 6, 0, 0, 0, 0, 0, 0, 0, 0, 0, 0, 0, 11]}, "mean_frequency_cm-1": 256, "mean_frequency_by_element_cm-1": {"Ba": 103, "O": 333}, "debye_temperature_of_the_mean_frequency_K": 492, "widest_gap_cm-1": 555, "branch_groups": [{"branches": 32, "range_cm-1": [0, 373], "kinetic_energy_percent": {"O": 63, "Ba": 37}}, {"branches": 4, "range_cm-1": [928, 932], "kinetic_energy_percent": {"O": 100}}], "zero_point_energy_meV_per_atom": 47.7, "vibrational_free_energy_meV_per_atom": {"50 K": 47, "100 K": 44, "200 K": 27, "298 K": 1, "600 K": -120, "1000 K": -337}, "vibrational_entropy_J_per_K_mol_atoms": {"50 K": 3.1, "100 K": 10.0, "200 K": 21.7, "298 K": 29.8, "600 K": 45.7, "1000 K": 58.0}, "isochoric_heat_capacity_J_per_K_mol_atoms": {"50 K": 6.3, "100 K": 13.7, "200 K": 19.4, "298 K": 21.4, "600 K": 23.7, "1000 K": 24.4}, "isochoric_specific_heat_at_298_K_J_per_g_K": 0.379, "mean_on_site_force_constant_N_per_m": {"Ba": 106, "O": 175}, "rms_displacement_along_one_axis_at_298_K_Å": {"Ba": 0.091, "O": 0.114}, "rms_displacement_along_one_axis_at_0_K_Å": {"Ba": 0.037, "O": 0.069}, "rms_displacement_by_axis_at_298_K_Å": {"Ba": {"a": 0.095, "b": 0.084, "c": 0.092}, "O": {"a": 0.116, "b": 0.117, "c": 0.11}}}, "measured": ["Measured on BaO2 (I4/mmm): heat capacity 22.3 J/(K·mol of atoms) (298 K).", "Measured on BaO2 (I4/mmm): heat capacity 67.3 J/(mol K), or 22.4 J/(K·mol of atoms) (298.15 K).", "Measured on BaO2 (I4/mmm): heat capacity 16.1 cal/(mol K) (298.15 K).", "Measured on BaO2 (I4/mmm): highest zone-centre phonon 843 cm⁻¹ (powder, Raman).", "Measured on BaO2 (I4/mmm): standard entropy 22.25 cal/(mol K) (298 K).", "Measured on BaO2 (I4/mmm): standard entropy 93.1 J/(mol K) (298 K)."], "ground_state": {"method": "r²SCAN", "program": "dft", "energy_above_hull_meV_per_atom": 23, "magnetic_order": "none"}, "notes_on_the_results": {"notes": ["The optical frequencies at Γ are without the shift of the longitudinal modes, which takes none above the highest.", "The zone's boundary is listed only where a wave doubles the cell. The softest mode there has 85% of its kinetic energy on Ba and 15% on O, and moves the atoms mostly along b.", "The remaining notes are on the crystal's structure and ground state.", "The crystal lies 23 meV per atom above another structure of this formula, a measured one (COD 9013413) in space group I4/mmm."]}, "run_times": {"this_property": ["r²SCAN single point, 13 runs (12 atoms, 64 k-points): 8 to 17 s each on 4 vCPUs (AMD EPYC), summing to 2.9 min.", "r²SCAN single point, 56 runs: from 8 s (24 atoms, 32 k-points) to 22 s (48 atoms, 16 k-points) on 16 vCPUs (AMD EPYC), summing to 11 min.", "r²SCAN DFPT permittivity and Born charges with their ground state (12 atoms, 48 k-points, further k-points of its own for the field's response): 10 s on 16 vCPUs (AMD EPYC).", "phonopy, phonon spectrum and thermal properties from given force constants (12 atoms): 3 s on 4 vCPUs (AMD EPYC).", "phonopy, phonon density of states from given force constants (12 atoms): 2 s on 4 vCPUs (AMD EPYC).", "phonopy, phonon dispersion from given force constants (12 atoms): 2 s on 4 vCPUs (AMD EPYC).", "Together these used 3.2 vCPU-hours."]}}